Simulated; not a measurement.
{"formula": "HgZnS2", "space_group": "P-4m2", "property": "point defect", "of": {"defect": "La on Hg's site"}, "method": {"name": "HSE06 supercell at one k-point, with the atoms held where r²SCAN left them after a search in PBEsol, and corrected for its size", "program": "VASP 6.6.1, with our DFT code for the band gap and the permittivities, and pydefect 0.10.1 for the correction"}, "notes": ["Charges from +1 to −1 were calculated, in a supercell of 48 atoms whose images lie 10.6 Å apart. There, at one mean-value k-point, away from Γ, VASP relaxed ten defect structures with PBEsol, and then, with r²SCAN, the best at each charge that the defect held. A relaxation stops, often at its first step in the second functional, once it is predicted to gain under 4 meV more in the first or 8 meV in the second, and that gain is counted. One that runs out of steps may have up to 50 meV left. The size correction (after Kumagai and Oba) uses a static permittivity of 11.9 to 17.4 by axis.", "Only the nearest neighbours are listed, so longer bonds may be left out.", "A shallow level's depth isn't the hybrid's own, since the model takes its mass and permittivity from the study in r²SCAN."], "caution": "Some of these results are doubtful; see the notes after them.", "structure": {"cell": {"a": 3.963, "c": 5.744}, "sites": [["Hg", "1a", 0, 0, 0], ["Zn", "1c", 0.5, 0.5, 0.5], ["S", "2g", 0, 0.5, 0.28]], "relaxed_in": "r²SCAN", "starting_structure": "a calculated one from the Open Quantum Materials Database"}, "values": {"host_band_gap_eV": 1.54, "stable_charges": [1, 0], "transition_levels": [{"charges": "+1/0", "above_valence_band_eV": 1.54, "below_conduction_band_eV": 0.0, "kind": "shallow donor"}]}, "ground_state": {"method": "r²SCAN", "program": "our DFT code", "energy_above_hull_meV_per_atom": 34, "magnetic_order": "none"}, "notes_on_the_results": {"notes": ["VASP then ran HSE06 on two of the defect's structures and on the perfect cell, with the atoms held. Those are the states that were stable in r²SCAN or might become so, with any other spin that lay lowest in PBEsol but that neither of the two could hold, and the hybrid hasn't tested any other charge. The valence-band top is the perfect cell's highest level, moved by r²SCAN's step from its k-point to the true top, and the gap of 1.5 eV is HSE06's by our DFT code. These values leave out spin–orbit coupling, which narrows the ground state's gap by 0.02 eV.", "As the Fermi level rises through the gap, the defect's charge goes from +1 to 0. (+1/0) is shallow: no deeper state of its electron was found, and a hydrogen-like model with a calculated band mass of 0.13 free-electron masses binds it by under 0.01 eV. No negative state was found to be stable in the gap.", "Counting from the valence-band top, the study from r²SCAN's energies, in the same gap, has (+1/0) shallow, under 0.01 eV from the conduction-band bottom by a hydrogen-like model.", "At a charge of +1, it has 4 S at 2.73 Å, where Hg had 4 S at 2.55 Å.", "In HSE06 some of the charge is in a band at a charge of 0, so that state is left out.", "Where La has a partly filled d or f shell, its levels are less sure, since its structures and spins come from semilocal functionals, and a hybrid too can misplace such a shell. At a charge of −1 the extra electrons spread widely from each of the search's usual starting structures that settled in PBEsol, whose conduction band lies too low. So three distorted starting structures were relaxed again at a k-point where that band lies 0.62 eV higher. The lowest structure that kept those electrons localised was relaxed in r²SCAN at the usual k-point, and kept them there too.", "These further numbers aren't settled. A state at a charge of 0 isn't counted, since some of the charge is in a band. If it is counted, then by HSE06's own states, at +1 and 0, (+1/0) lies 0.98 eV inside the conduction band. The energy of so spread an electron depends on the cell. At its one k-point, the perfect crystal's lowest empty level lies 1.17 eV above the conduction-band bottom, and the electron gains up to 0.12 eV by exchange with itself.", "The remaining notes are on the crystal's structure and ground state.", "Learned potentials relaxed some other structures of this formula and put them higher, and DFT didn't calculate them, so one may still be lower.", "Without spin–orbit coupling, a narrow gap in r²SCAN of a compound of Sb, Te, Hg or Tl can be too wide as well as too narrow."], "on_the_method": {"known_error": "Twenty donors' levels were 0.13 eV from measured ones on average, but the eight deeper than 0.1 eV were 0.3 off and the worst 1.2."}}, "run_times": {"this_property": ["Our DFT code, r²SCAN single point (4 atoms, 96 k-points): 6 s on 4 vCPUs (AMD EPYC).", "Our DFT code, HSE06 single point with band energies (4 atoms, 245 k-points, bands at 2 k-points): 23 s on 16 vCPUs (AMD EPYC).", "Our DFT code, r²SCAN single point with band energies (4 atoms, 216 k-points, bands at 4 k-points): 6 s on 4 vCPUs (AMD EPYC).", "Our DFT code, r²SCAN DFPT Γ-point phonons, permittivity and Born charges with their ground state (4 atoms, 256 k-points, 864-point k-mesh for the density and further k-points of its own for the field's response): 69 s on 4 vCPUs (AMD EPYC).", "pydefect, finite-size charge corrections, 12 runs: 2 to 3 s each on 4 vCPUs, summing to 27 s.", "Its runs, timed or not, include those on the perfect crystal, and the semilocal search for the defect's structures."]}}